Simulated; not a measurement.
{"formula": "WRh6Pt2", "space_group": "C2/m", "property": "relaxed structure and formation energy", "method": {"name": "r²SCAN", "program": "dft", "known_error": "On alloys and other crystals with few anions or none in our tests, it missed measured formation enthalpies by 0.05 eV per atom and volumes by 1.5% on average. Its competing phases and elements may have used any of our builds. Put on one zero, their energies agreed within 0.13 meV per atom in nine of ten, but about one magnetic run in fifty ended in another state."}, "notes": ["A learned potential took the relaxation's first steps, and DFT finished it. No distortion of lower symmetry was looked for, except any that an order of spins or orbitals brings, so the crystal may be unstable against one.", "The values with spin–orbit coupling rest on a further run, with no atom moved. All the others leave it out.", "The hull is built from a list of measured and predicted phases of these elements, in the same method. Most of those were relaxed by a learned potential and then loosely by DFT, which in a few left the potential's cell as it was.", "In our tests the cohesive energies of 22 transition metals missed by 0.4 eV per atom on average, and a compound carries its elements' errors in proportion.", "The states at the Fermi level are averaged over about 0.1 eV.", "A label such as Rh1 counts that element's sites, in the structure's order.", "The formation energy is relative to bcc W, fcc Rh and fcc Pt.", "Our list of phases has no other structure of this formula, so none was compared."], "structure": {"cell": {"a": 8.589, "b": 3.852, "c": 8.144, "beta": 108.09}, "sites": [["W", "2a", 0, 0, 0], ["Rh", "4i", 0.0007, 0, 0.3298], ["Rh", "4i", 0.3351, 0, 0.1106], ["Rh", "4i", 0.3384, 0, 0.449], ["Pt", "4i", 0.3357, 0, 0.7789]], "relaxed_in": "r²SCAN", "before_relaxation": {"source": "a calculated one from the Alexandria database", "space_group": "C2/m", "cell": {"a": 8.672, "b": 3.891, "c": 8.218, "beta": 108.16}, "sites": [["W", "2a", 0, 0, 0], ["Rh", "4i", 0.0009, 0, 0.3296], ["Rh", "4i", 0.3343, 0, 0.1105], ["Rh", "4i", 0.338, 0, 0.4488], ["Pt", "4i", 0.336, 0, 0.7794]]}}, "values": {"formation_energy_eV_per_atom": -0.161, "energy_above_hull_meV_per_atom": 29, "cohesive_energy_eV_per_atom": 5.94, "band_gap_eV": 0.0, "states_at_fermi_level_per_eV_per_atom": 0.97, "unenhanced_sommerfeld_coefficient_mJ_per_K2_per_mol_of_atoms": 2.28, "density_g_per_cm3": 15.45, "volume_Å3_per_atom": 14.23, "magnetic_order": "none", "formation_energy_with_spin_orbit_eV_per_atom": -0.158, "band_gap_with_spin_orbit_eV": 0.0, "states_at_fermi_level_with_spin_orbit_per_eV_per_atom": 0.95, "dimensions_of_bonding": 3, "is_polar": false, "nearest_neighbours_Å": {"Rh–Rh": 2.64, "W–Rh": 2.68, "Rh–Pt": 2.69}, "neighbours": {"W": "8 Rh (2 at 2.68, 4 at 2.71 and 2 at 2.74 Å) and 4 Pt at 2.71 Å [cuboctahedron]", "Rh1": "1 W at 2.68 Å, 3 Pt (2 at 2.69 and 1 at 2.75 Å) and 8 Rh at 2.70 to 2.78 Å [cuboctahedron]", "Rh2": "4 Pt (1 at 2.69, 1 at 2.70 and 2 at 2.74 Å), 3 W (2 at 2.71 and 1 at 2.74 Å) and 5 Rh (2 at 2.71, 2 at 2.73 and 1 at 2.75 Å) [cuboctahedron]", "Rh3": "9 Rh at 2.64 to 2.76 Å and 3 Pt (1 at 2.69 and 2 at 2.77 Å) [cuboctahedron]", "Pt": "10 Rh at 2.69 to 2.77 Å and 2 W at 2.71 Å [cuboctahedron]"}, "shortest_distances_of_other_pairs_Å": {"Pt–Pt": 3.82, "W–W": 3.85}, "lowest_mixture_of_other_formulas": [{"formula": "WRh5Pt2", "space_group": "I4/mmm", "share_of_atoms": 0.889, "formation_energy_eV_per_atom": -0.213, "structure_is_by_analogy": true}, {"formula": "Rh", "share_of_atoms": 0.111}], "energy_above_that_mixture_meV_per_atom": 29}, "notes_on_the_results": {"notes": ["No lower state came from starting with parallel or opposed spins."]}, "run_times": {"relaxation_and_ground_state": ["The learned potential PET-MAD, first guess at the structure, which DFT may not use (9 atoms): 10 s on 4 vCPUs (Intel Xeon).", "r²SCAN single point, 16 runs (9 atoms): from 14 s (72 k-points, spin-polarised) to 38 s (240 k-points, spin-polarised, light settings) on 4 vCPUs (AMD EPYC), summing to 6.7 min.", "r²SCAN single point, 3 runs: from 12 s (9 atoms, 675 k-points) to 19 s (18 atoms, 120 k-points, spin-polarised, light settings) on 16 vCPUs (AMD EPYC), summing to 45 s.", "r²SCAN relaxation (9 atoms, 300 k-points, 5 steps): 10 s on 16 vCPUs (AMD EPYC).", "r²SCAN single point with band energies (9 atoms, 384 k-points, bands at 548 k-points): 12 s on 16 vCPUs (AMD EPYC).", "r²SCAN single point with density of states (9 atoms, 144 k-points, 1,152-point k-mesh for the density of states): 10 s on 16 vCPUs (AMD EPYC).", "r²SCAN+SOC single point with density of states (9 atoms, 144 k-points, 1,152-point k-mesh for the density of states): 39 s on 16 vCPUs (AMD EPYC).", "Together these used 58 vCPU-minutes."]}}